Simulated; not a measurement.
{"formula": "BaPd", "space_group": "Cmcm", "property": "vacancy", "of": {"defect": "Ba vacancy", "charge": 0}, "method": {"name": "r²SCAN supercell, relaxed in a fixed cell", "program": "dft", "known_error": "In 25 pure metals the vacancy's energy was 0.3 eV from the measured one on average and up to 1.1 eV off; no alloy or metallic compound was checked, and of magnetic compounds only two oxides, whose O vacancies were 0.3 and 0.9 eV too high."}, "notes": ["It is in a supercell of 48 atoms that repeats every 11.8 Å.", "In the compound the chemical potential of Ba is at most its element's, and wherever it is lower, the vacancy costs less by as much.", "The remaining notes are on the crystal's structure and ground state.", "A real form can lie above another if it is made at high pressure or temperature. DFT can also misrank two forms, as r²SCAN puts rutile above anatase, and hcp Co above bcc."], "caution": "The crystal's structure or ground state is in some doubt; see the notes after the results.", "values": {"formation_energy_with_its_atom_put_in_its_element_eV": 2.82, "the_same_with_no_atom_moved_eV": 3.26, "element_as": "bcc Ba (space group Im-3m)", "change_of_net_moment_muB": 0.0}, "structure": {"cell": {"a": 4.426, "b": 11.829, "c": 4.679}, "sites": [["Ba", "4c", 0, 0.1376, 0.25], ["Pd", "4c", 0, 0.431, 0.25]], "relaxed_in": "r²SCAN", "starting_structure": "a calculated one from the Materials Project"}, "ground_state": {"method": "r²SCAN", "program": "dft", "energy_above_hull_meV_per_atom": 9, "magnetic_order": "none"}, "notes_on_the_results": {"notes": ["Relaxing moves the nearest atoms: 7 Pd by between 0.02 Å inwards and 0.41 Å outwards.", "A learned potential (PET-OMat) gave DFT its first guess, and found no other low minimum by pushing the atoms around this vacancy. From the undistorted crystal, DFT reached the same energy.", "The remaining notes are on the crystal's structure and ground state.", "The crystal lies 9 meV per atom above another structure of this formula, one from the Materials Project in space group P6_3/mmc."]}, "run_times": {"this_property": ["The learned potential PET-OMat, relaxations of a supercell with a vacancy (47 atoms, 1 defect position): 29 s on 16 vCPUs (AMD EPYC).", "r²SCAN relaxation in a fixed cell, 3 runs (16 k-points): from 39 s (47 atoms, 5 steps) to 41 s (47 atoms, 4 steps) on 16 vCPUs (AMD EPYC), summing to 2.0 min.", "r²SCAN single point, 6 runs (47 atoms): from 32 s (16 k-points) to 2.2 min (5×5×5 k-mesh) on 16 vCPUs (AMD EPYC), summing to 7.6 min.", "r²SCAN single point, 2 runs (4 atoms): 9 s (192 k-points) and 28 s (1,500 k-points) on 4 vCPUs (AMD EPYC).", "Together these used 2.7 vCPU-hours.", "Its runs, timed or not, include those on the perfect crystal, but not any shared ones behind its element's energy."]}}